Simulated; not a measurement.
{"formula": "Cu4SiP8", "space_group": "I4_1/a", "property": "Bader charges", "method": {"name": "r²SCAN, with Bader's analysis of the density", "program": "our DFT code", "known_error": "In our tests on over 100 crystals, our DFT code's and VASP's mean charges of an element differed by 0.01 e in the median, and by about 0.3 e at most, in perchlorates, where our DFT code's match a calculation with all the electrons."}, "notes": ["Sites are numbered by element in the order of the structure's list, and are given only where an element's atoms differ by 0.05 e or more.", "A Bader charge is not an oxidation state: in a salt it's usually smaller, and in an alloy it also counts how the atoms share the space.", "Our own script averages the atoms' charges, and gives any maximum of the density on a bond between two like atoms of a non-metal or metalloid to those atoms.", "The remaining notes are on the crystal's structure and ground state.", "The gap in r²SCAN is typically 20 to 30% too narrow, by our tests."], "values": {"mean_charges_e": {"Cu": 0.3, "Si": 2.1, "P": -0.41}, "charges_of_unlike_sites_e": {"P1": -0.76, "P2": -0.06}, "mean_basin_volumes_Å3": {"Cu": 13.5, "Si": 8.3, "P": 18.7}}, "structure": {"origin_choice": 2, "cell": {"a": 12.182, "c": 5.7}, "sites": [["Cu", "16f", 0.0121, 0.0481, 0.6893], ["Si", "4a", 0, 0.25, 0.125], ["P", "16f", 0.0886, 0.1356, 0.3715], ["P", "16f", 0.1536, 0.4776, 0.1041]], "relaxed_in": "r²SCAN", "starting_structure": "a calculated one from the Materials Project"}, "ground_state": {"method": "r²SCAN", "program": "our DFT code", "energy_above_hull_meV_per_atom": 8, "magnetic_order": "none"}, "run_times": {"this_property": ["Our DFT code, r²SCAN single point with Bader charges (26 atoms, 81 k-points): 46 s on 4 vCPUs (AMD EPYC)."]}}